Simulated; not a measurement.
{"formula": "Y3Ni2RhIn3", "space_group": "P-62m", "property": "plasma frequency and Fermi velocity", "method": {"name": "r²SCAN", "program": "The DFT code and BoltzTraP2 26.3.1", "known_error": "In our tests on 28 metals, its plasma frequencies missed the measured ones by 13% in the median and were mostly too high, most of all in the magnets Fe and FeSn, at 1.7 and 2.6 times the measured."}, "notes": ["BoltzTraP2 interpolated the bands from 648 irreducible k-points. The sums over the Fermi surface are at 300 K, without spin–orbit coupling. The plasma frequency is Drude's, unscreened. All electrons are taken to have one mean free path λ, which isn't calculated. Correlations that make electrons heavier are left out."], "structure": {"cell": {"a": 7.442, "c": 3.853}, "sites": [["Y", "3f", 0.4066, 0, 0], ["Ni", "2d", "1/3", "2/3", 0.5], ["Rh", "1a", 0, 0, 0], ["In", "3g", 0.7378, 0, 0.5]], "relaxed_in": "r²SCAN", "starting_structure": "a calculated one from the Open Quantum Materials Database"}, "values": {"plasma_frequency_eV": 3.65, "rms_fermi_velocity_1e5_m_per_s": 3.21, "resistivity_times_mean_free_path_1e-16_ohm_m2": 14.4, "lowest_plasma_frequency_eV": 3.46, "highest_plasma_frequency_eV": 4.01, "resistivity_times_mean_free_path_along_best_axis_1e-16_ohm_m2": 10.9, "resistivity_times_mean_free_path_along_worst_axis_1e-16_ohm_m2": 17.1}, "ground_state": {"method": "r²SCAN", "program": "dft", "energy_above_hull_meV_per_atom": 36, "magnetic_order": "none"}, "notes_on_the_results": {"notes": ["The plasma frequency is 3.46 eV in the ab plane and 4.01 along c, with a root mean square of 3.65. On their own k-mesh, these sums have 1.02 states per eV and atom at the Fermi level.", "The resistivity times λ is 17.1 × 10⁻¹⁶ Ω m² in the ab plane and 10.9 along c, with a harmonic mean of 14.4."]}, "run_times": {"this_property": ["r²SCAN single point with band energies, 2 runs (9 atoms, 270 k-points): 23 s (bands at 56 k-points) and 31 s (bands at 108 k-points) on 4 vCPUs (AMD EPYC).", "r²SCAN single point with band energies, 5 runs (9 atoms, 270 k-points): from 15 s (bands at 260 k-points) to 29 s (bands at 648 k-points) on 16 vCPUs (AMD EPYC), summing to 2.0 min.", "BoltzTraP2, band interpolation and Boltzmann transport, 4 runs (9 atoms, 6 bands): from 6 s (56 irreducible k-points) to 7 s (648 irreducible k-points) on 4 vCPUs (Intel Xeon), summing to 26 s.", "Together these used 37 vCPU-minutes."]}}